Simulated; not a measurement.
{"series": "Knocking Mo, kicked with any ligands of its own, off bare Mo(110), along the normal, after a modification (added S)", "what_changes": "the coverage, and with it the site", "about": "These values are gathered from the members' own records, and the series may have further members that aren't given here. A pair of members is compared in the methods that have both. The methods disagree on it if two put it in opposite orders, each by more than any stated margin, and it's otherwise too close to tell if one is within that margin. Signs are counted likewise. A percentage is null where the mean size is within the margin. Agreement between methods doesn't show that they're right.", "quantities": [{"quantity": "the least kick that takes it off, in eV", "methods_and_checks": ["Molecular dynamics in r²SCAN in VASP, on few k-points, with each threshold found to within 3%. Where surfaces are compared, each has one site, chosen for its few bonds to the host, and beside a foreign atom if any is. It needn't be the easiest site. A group's atoms all get the same velocity, and the threshold for a recoil of just one of them could be quite different. A sample was searched again in other functionals. Three thresholds in r²SCAN were checked against electron-beam damage. A threshold's largest part is the energy to free an atom, which was checked by 24 elements' cohesive energies, without zero-point or spin–orbit terms. In r²SCAN those are a mean of 0.36 eV (6%) off, and the differences between elements 0.51 eV (25%), of which 94% have the right sign. The three thresholds meet the marks that were set beforehand, but those differences miss theirs, of 20%, so a comparison between elemental solids is rough."], "members": [{"member": "none: Mo from atom 48, with 10 bonds to Mo", "note": "Its own record lists doubts.", "r²SCAN": 7.66}, {"member": "1 in the cell, or 1.2 per nm²: Mo from atom 32, with 11 bonds to Mo and S", "note": "It probably has to squeeze past another atom. Its own record lists doubts.", "r²SCAN": 7.55}, {"member": "3 in the cell, or 3.6 per nm²: Mo from atom 35, with 11 bonds to Mo and S", "note": "It probably has to squeeze past another atom.", "r²SCAN": 7.69}, {"member": "4 in the cell, or 4.8 per nm²: Mo from atom 50, with 11 bonds to Mo and S", "note": "It probably has to squeeze past another atom.", "r²SCAN": 7.56}]}, {"quantity": "the frozen removal energy, in eV", "methods_and_checks": ["In VASP, on few k-points. The energy to take the kicked atoms far away with every atom frozen, theirs and the slab's, as single points on the r²SCAN structure. The slab and the free atoms are each neutral, and each the lowest that a few starting spins led to. The other methods start from r²SCAN's electronic states, and only rVV10 has long-range dispersion. Nothing relaxes, so it's more than a desorption energy. It can't be measured."], "members": [{"member": "none: Mo from atom 48, with 10 bonds to Mo", "note": "Its own record lists doubts.", "r²SCAN": 7.36, "r²SCAN+rVV10": 7.75, "PBEsol": 8.95, "RPBE": 7.08}, {"member": "1 in the cell, or 1.2 per nm²: Mo from atom 32, with 11 bonds to Mo and S", "note": "Its own record lists doubts.", "r²SCAN": 7.32, "r²SCAN+rVV10": 7.72, "PBEsol": 8.95, "RPBE": 7.05}, {"member": "3 in the cell, or 3.6 per nm²: Mo from atom 35, with 11 bonds to Mo and S", "r²SCAN": 7.43, "r²SCAN+rVV10": 7.84, "PBEsol": 9.07, "RPBE": 7.13}, {"member": "4 in the cell, or 4.8 per nm²: Mo from atom 50, with 11 bonds to Mo and S", "r²SCAN": 7.12, "r²SCAN+rVV10": 7.54, "PBEsol": 8.81, "RPBE": 6.85}], "agreement": {"margin": 0.1, "all methods": {"on_each_member's_sign": {"agree": 4, "disagree": 0}, "on_each_pair's_order": {"agree": 3, "disagree": 0, "too_close_to_tell": 3}}, "r²SCAN+rVV10 against r²SCAN": {"on_each_member's_sign": {"agree": 4, "disagree": 0}, "on_each_pair's_order": {"agree": 4, "disagree": 0, "too_close_to_tell": 2}, "mean_difference": 0.405, "mean_absolute_difference_as_percent_of_the_mean_size": 5.5, "mean_absolute_difference_in_changes_between_members_as_percent_of_their_mean_size": 10.3}, "PBEsol against r²SCAN": {"on_each_member's_sign": {"agree": 4, "disagree": 0}, "on_each_pair's_order": {"agree": 4, "disagree": 0, "too_close_to_tell": 2}, "mean_difference": 1.64, "mean_absolute_difference_as_percent_of_the_mean_size": 22.4, "mean_absolute_difference_in_changes_between_members_as_percent_of_their_mean_size": 32.0}, "RPBE against r²SCAN": {"on_each_member's_sign": {"agree": 4, "disagree": 0}, "on_each_pair's_order": {"agree": 3, "disagree": 0, "too_close_to_tell": 3}, "mean_difference": -0.28, "mean_absolute_difference_as_percent_of_the_mean_size": 3.8, "mean_absolute_difference_in_changes_between_members_as_percent_of_their_mean_size": 10.3}}}]}